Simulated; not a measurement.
{"step": "chain-C6* → CCCC* + C2*", "abbreviations": {"chain-C6": "a chain of bare carbon atoms, C6"}, "face": "MnP-type RhSi(011)", "about": "Part of a survey of atoms and small clusters of C, B, Si and P, some with N or O, which a precursor or co-reactant might leave in the thermal atomic layer deposition of RhSi on itself. The slab was cut from the crystal at rev-vdW-DF2's lattice (a = 5.570, b = 3.107, c = 6.393 Å), and is 7.0 Å thick, with its lowest 50% of atoms held and Si outermost. In rev-vdW-DF2 it had the lowest surface energy of 38 endings of 9 low-index faces that aren't polar, each in its smallest cell, at chemical potentials midway between those of the film's equilibria with its two neighbouring solids. In rev-vdW-DF2's tests of this slab with Cl, CO and an adatom, a finer k-mesh than the energies' moved an energy of adsorption by up to 0.02 eV (1.2%), and more held layers by 0.05 eV (3.8%), where the percentages are of those energies' mean size. The film is taken to be this form of the crystal, though it may grow in another, or be amorphous.", "method": "Plane-wave PAW DFT in our DFT code. rev-vdW-DF2 made the structures and vibrations, from starts that learned potentials proposed, and r²SCAN+rVV10, optB88-vdW and RPBE are single points on those structures. optB88-vdW is close kin to rev-vdW-DF2, so their agreement shows little, and RPBE has no dispersion, so it binds large fragments too weakly. A star marks what is adsorbed. Each fragment is alone in its cell on a clean face, where a film that grows is crowded and rough. Energies are electronic, with no zero-point energy unless they say so. The slab is Rh48Si48, with its lowest 48 atoms held, in a cell of 1.58 nm² by 22.5 Å, with a dipole correction. Its k-mesh is 2×2 shifted for structures and 2×2 shifted for energies, which are extrapolated from a Gaussian smearing of 0.2 eV. Each energy had a search for lower electronic states. rev-vdW-DF2's also tested for a magnet, and the other methods have spin only where it found one. Wavenumbers are with the slab held still, so by the reduced mass the stretch of a bond to one of its atoms is too low, by up to about half where that atom is much the lighter. Reactants and products are each at their lowest found, and apart, from runs that aren't among those timed here. Atoms count as bonded within 1.22 times the sum of their covalent radii plus 0.1 Å, and hollows of different stacking aren't told apart.", "search": "The learned potential PET-MAD began 18 scans and 40 guesses with the bonds half made, and refined the lowest, which it also tried at 24 other places. Another learned potential climbed from 32 copies of the lowest tops. DFT tried 2 of the lowest paths, and a lower one may exist. Moves between sites and conformers are taken to be faster than the step. One calculator jumped between all these structures, which is the likely cause of any warning on its trajectory's energy.", "known_errors": ["Against 15 barriers of small molecules on Ru, Rh, Ir and NiAl, derived from measurements (three are those of functionals that match molecular beams, one of them RPBE), the mean absolute error was 0.41 eV (46% of the mean size) in rev-vdW-DF2, 0.50 (55%) in r²SCAN+rVV10, 0.35 (39%) in optB88-vdW and 0.16 (18%) in RPBE. On average rev-vdW-DF2 put the 7 from the gas 0.56 eV (77%) too low, the 5 splittings on the surface 0.29 eV (31%) too low and the 3 recombinations 0.28 eV (22%) too high. In rev-vdW-DF2, 29 differences between them of over 0.2 eV (0.87 on average) were 58% off, and 86% had the right sign. So rev-vdW-DF2 missed our pass mark (0.2 eV and 25%, with differences under 50% off and 85% right in sign). RPBE met it. Trends between faces are barely tested. No measured case had a halogen, a precursor or a large ligand, or was on Mo or a silicide.", "No measured case had B, Si, P, a bare cluster or a C–C scission, and the error in an energy of formation grows with each atom.", "A random 162 steps were searched again on PET-MAD alone, about three times as hard and from another seed. In rev-vdW-DF2 its top was over 0.1 eV lower (about 14% of a typical barrier) in 24, and that much higher in 11. Only 10 of the lower ones were converged saddles that lead to the products, and those were at most 0.5 eV lower.", "As a test of the program alone, VASP made r²SCAN+rVV10 single points on the same structures for 1099 steps of smaller fragments without spin. Its barriers differed from our DFT code's by a mean 0.004 eV (0.6% of their mean size), and by at most 0.03."], "outcome": "The top is a saddle that was converged on DFT's forces, with a negative curvature along its mode. DFT relaxations from its two sides gave the structures before and after it. Those could stop at 0.05 eV/Å, so either may be a shelf and no true minimum.", "top_above_the_reactants_eV": {"rev-vdW-DF2": 1.71, "r²SCAN+rVV10": 1.9, "optB88-vdW": 1.68, "RPBE": 1.99, "range": "0.31 eV, 17% of their mean size (0.22 eV without RPBE)"}, "reaction_energy_eV": {"rev-vdW-DF2": 0.61, "r²SCAN+rVV10": 0.48, "optB88-vdW": 0.53, "RPBE": 0.68, "range": "0.20 eV, 35% of their mean size (0.13 eV without RPBE)", "signs": "agree"}, "rates": {"about": "By transition-state theory, at kT/h over the highest in free energy of the top and the two sides, with no tunnelling, diffusion or count of equivalent paths. Where two fragments meet, a constant is per site, and is to be multiplied by both coverages. The adsorbate's atoms vibrate harmonically on a rigid slab, with imaginary modes and those under 50 cm⁻¹ raised to that, which understates the entropy of what is loosely bound.", "°C": [200, 300, 400], "forward": {"rev-vdW-DF2_zero_point_change_to_the_top_eV": -0.1, "rev-vdW-DF2_prefactor_over_the_top_at_300_°C_per_s": "7.9e+12", "log10_rate_constant_per_s": {"rev-vdW-DF2": [-4.4, -1.3, 0.9], "r²SCAN+rVV10": [-6.4, -2.9, -0.5], "optB88-vdW": [-4.1, -1.0, 1.1], "RPBE": [-7.3, -3.7, -1.2], "range": [3.2, 2.7, 2.3], "range_without_RPBE": [2.3, 1.9, 1.6]}}, "backward": {"rev-vdW-DF2_zero_point_change_to_the_top_eV": -0.04, "rev-vdW-DF2_prefactor_over_the_top_at_300_°C_per_s": "3.2e+12", "log10_rate_constant_per_s": {"rev-vdW-DF2": [1.1, 3.1, 4.5], "r²SCAN+rVV10": [-2.2, 0.4, 2.2], "optB88-vdW": [0.6, 2.7, 4.2], "RPBE": [-1.1, 1.3, 3.0], "range": [3.3, 2.7, 2.3], "range_without_RPBE": [3.3, 2.7, 2.3]}}}, "in_rev-vdW-DF2": {"apart": {"chain-C6*": "C to 2 Rh and 1 Si; C to 1 Rh and 1 Si; C to 1 Si", "C2*": "C to 2 Rh and 1 Si (×2)", "CCCC*": "C to 1 Rh and 1 Si; C to 1 Si"}, "along_the_path": {"before": {"eV_against_the_top_on_the_structures_mesh": -1.04, "parting_C4–C5_Å": 1.41, "bonded": "C to 1 Rh and 1 Si; C to 1 Rh (×2); C to 1 Si; C to 2 Rh and 1 Si"}, "top": {"eV_against_the_top_on_the_structures_mesh": 0.0, "parting_C4–C5_Å": 2.07, "bonded": "C to 1 Rh and 1 Si (×2); C to 1 Rh; C to 1 Si; C to 2 Rh"}, "after": {"eV_against_the_top_on_the_structures_mesh": -0.91, "parting_C4–C5_Å": 3.48, "bonded": "C to 1 Rh and 1 Si (×2); C to 1 Si; C to 2 Rh"}}, "at_the_top": {"bonds_to_the_slab_Å": {"C1–Si(s)": [1.82], "C1–Rh(s)": [2.31], "C2–Rh(s)": [2.48], "C4–Si(s)": [1.91], "C5–Rh(s)": [2.08, 2.38], "C6–Si(s)": [1.87], "C6–Rh(s)": [2.27]}, "own_bonds_Å": {"C1–C2": 1.28, "C2–C3": 1.32, "C3–C4": 1.29, "C5–C6": 1.3}, "bader_charge_e": -2.58, "bader_charges_e": {"C1": -0.7, "C2": -0.2, "C3": -0.16, "C4": -0.5, "C5": -0.21, "C6": -0.81}, "work_function_eV": {"clean": 4.84, "with_it": 5.15}, "d_band_centre_of_the_bonded_atoms_when_clean_eV": -2.07, "largest_move_of_a_slab_atom_Å": 0.33, "wavenumbers_cm-1": "458i 156 173 242 246 256 330 338 381 406 429 443 506 537 1025 1573 1724 1850", "structure_Å": "C1 0.00 0.00 1.39; C2 0.17 -1.22 1.75; C3 0.47 -2.49 1.94; C4 0.67 -3.75 1.73; C5 -1.10 -4.57 1.04; C6 -2.38 -4.46 1.22; Rh(s) -0.52 -1.02 -0.62; Si(s) -0.27 1.35 0.20; Si(s) 1.84 -4.25 0.31; Rh(s) -2.12 -3.47 -0.81; Rh(s) -0.19 -5.45 -0.61; Si(s) -4.01 -4.64 0.30"}}, "run_times": ["a search for a fragment's poses with the learned potential PET-MAD (102 atoms): 530 s on 16 vCPUs (AMD EPYC).", "a search for a step's saddles with the learned potential PET-MAD (102 atoms): 577 s on 16 vCPUs (Intel Xeon).", "rev-vdW-DF2 search for a saddle and its ends in our DFT code, with the learned potential PET-MAD choosing the steps (102 atoms): 870 s on 16 vCPUs (Intel Xeon).", "rev-vdW-DF2 relaxation of a slab in our DFT code (96 atoms): 34 s on 16 vCPUs (AMD EPYC).", "rev-vdW-DF2 single point on a slab in our DFT code, with a search for lower electronic states, 3 runs (96 to 102 atoms): 20 to 227 s each on 16 vCPUs (AMD EPYC).", "r²SCAN+rVV10 single point on a slab in our DFT code, with a search for lower electronic states, 2 runs (96 to 102 atoms): 98 to 173 s each on 16 vCPUs (AMD EPYC).", "optB88-vdW single point on a slab in our DFT code, with a search for lower electronic states, 2 runs (96 to 102 atoms): 34 to 77 s each on 16 vCPUs (AMD EPYC).", "RPBE single point on a slab in our DFT code, with a search for lower electronic states, 2 runs (96 to 102 atoms): 19 to 69 s each on 16 vCPUs (AMD EPYC, Intel Xeon).", "searches for saddles and their ends with a learned potential, and not DFT (102 atoms): 18 s on one shared H100.", "rev-vdW-DF2 force constants of an adsorbate by finite differences in our DFT code (102 atoms): 2,584 s on 16 vCPUs (Intel Xeon)."]}